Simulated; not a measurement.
{"formula": "CaWO4", "space_group": "I4_1/a", "property": "point defect", "of": {"defect": "Nb on W's site"}, "method": {"name": "DD-RSH-CAM supercell at one k-point, with the atoms held where r²SCAN left them after a search in PBEsol, and corrected for its size", "program": "VASP 6.6.1, with our DFT code for the band gap and the permittivities, and pydefect 0.10.1 for the correction", "known_error": "Four deep acceptors' levels were 0.4 to 1.2 eV deeper than measured."}, "notes": ["Charges from +3 to −1 were calculated, in a supercell of 60 atoms whose images lie 10.0 Å apart. There, at one mean-value k-point, away from Γ, VASP relaxed 16 defect structures with PBEsol, and then, with r²SCAN, the best at each charge that the defect held. A relaxation stops, often at its first step in the second functional, once it is predicted to gain under 4 meV more in the first or 8 meV in the second, and that gain is counted. One that runs out of steps may have up to 50 meV left. The size correction (after Kumagai and Oba) uses a static permittivity of 9.3 to 10.9 by axis.", "Where Nb has a partly filled d or f shell, its levels are less sure, since its structures and spins are r²SCAN's, and a hybrid too can misplace such a shell.", "This Nb has no valence electron left to give once the defect's charge is −1, so at +1 the further holes are on the host's atoms, some of which may have formed a new bond. Only the nearest neighbours are listed, so longer bonds may be left out.", "The remaining notes are on the crystal's structure and ground state.", "In a wide-gap oxide of Ti, V, Nb, Ta, Mo or W, the gap in r²SCAN is typically 0 to 15% below the measured edge of absorption, by our tests."], "caution": "Some of these results are doubtful; see the notes after them.", "structure": {"origin_choice": 2, "cell": {"a": 5.243, "c": 11.341}, "sites": [["Ca", "4a", 0, 0.25, 0.125], ["W", "4b", 0, 0.25, 0.625], ["O", "16f", 0.1535, 0.0087, 0.711]], "relaxed_in": "r²SCAN", "starting_structure": "a calculated one from the Materials Project"}, "values": {"host_band_gap_eV": 7.34, "stable_charges": [1, 0, -1], "further_charges_may_be_stable": true, "transition_levels": [{"charges": "+1/0", "above_valence_band_eV": 2.39, "below_conduction_band_eV": 4.95}, {"charges": "0/-1", "above_valence_band_eV": 2.48, "below_conduction_band_eV": 4.85}]}, "ground_state": {"method": "r²SCAN", "program": "our DFT code", "energy_above_hull_meV_per_atom": 0, "magnetic_order": "none"}, "notes_on_the_results": {"notes": ["VASP then ran DD-RSH-CAM on five of the defect's structures and on the perfect cell, with the atoms held. Those are the states that were stable in r²SCAN or might become so, and the hybrid hasn't tested any other charge. The valence-band top is the perfect cell's highest level, moved by r²SCAN's step from its k-point to the true top, and the gap of 7.3 eV is DD-RSH-CAM's by our DFT code. These values leave out spin–orbit coupling, which narrows the ground state's gap by 0.04 eV. DD-RSH-CAM's share of exact exchange falls from 100% at short range to 28% at long range, which is the inverse of the crystal's electronic permittivity, and is half way between at 0.3 Å. Where a band edge is made of d levels whose shell isn't full, DD-RSH-CAM's gap can be far too wide: by 1 to 3 eV in the monoxides from MnO to NiO (Liu et al., 2020, J. Phys.: Condens. Matter 32, 015502). In our tests it is 0.7 eV too wide in TiO₂, whose shell is empty, and in LiCoO₂, whose cobalt has no moment, it is 6.5 eV where HSE06 gives 4.2.", "A charge of +2 isn't counted, since in r²SCAN the last carrier at +2 lies on the host, and is repelled by the defect.", "As the Fermi level rises through the gap, the defect's charge seems to go from +2 to +1, then 0, then −1. (+2/+1) isn't settled, and came out 1.40 eV above the valence-band top and 5.93 eV below the conduction-band bottom. (+1/0) lies 2.39 eV above the valence-band top and 4.95 eV below the conduction-band bottom. (0/−1) lies 2.48 eV above the valence-band top and 4.85 eV below the conduction-band bottom.", "Counting from the valence-band top, the study from r²SCAN's energies, in HSE06's gap of 5.7 eV, has (+2/+1) at 0.51 eV; (+1/0) unsettled at 0.89 eV; (0/−1) at 1.49 eV. That puts (+2/+1) 5.18 eV and (0/−1) 4.20 eV below HSE06's conduction-band bottom. That study's energy at a charge of 0 isn't plain r²SCAN's, whose self-interaction tends to spread a carrier. The trapped hole's energy is taken from its orbital, as calculated in the same structure without that carrier. Not all of that study's levels are settled.", "At a charge of −1, it has 4 O at 1.89 Å, where W had 4 O at 1.79 Å. At a charge of 0, with one unpaired electron and 71% of the atoms' spin on one O, it has 4 O at 1.85 to 2.02 Å, where W had 4 O at 1.79 Å. At a charge of +1, it has 5 O at 1.83 to 2.20 Å, where W had 4 O at 1.79 Å, and lies 0.5 Å off the site, and one O atom has moved 1.0 Å off its site. At a charge of +2, with one unpaired electron and 62% of the atoms' spin on one O, it has 5 O at 1.81 to 2.16 Å, where W had 4 O at 1.79 Å, and lies 0.6 Å off the site, and one O atom has moved 1.3 Å off its site.", "At a charge of +2, DD-RSH-CAM leaves a force of 2.1 eV/Å, net of any in the perfect cell, on an atom, so that state might gain up to some tenths of an eV by relaxing. With self-interaction taken out, the study in r²SCAN traps a hole 1.49 eV from the valence-band top, at a charge of 0. Methods can differ by half an eV or more on such a carrier, even on one structure.", "The charge 0 is stable by only 0.04 eV, which is within this method's error, so it may not be stable at all.", "The remaining notes are on the crystal's structure and ground state.", "The crystal's relaxation began in space group C2/c with 12 atoms in the primitive cell, and ended within 0.03 Å of the higher symmetry of space group I4_1/a.", "An estimate puts this formula's other structure higher. It rests on a stored DFT result in our DFT code's r²SCAN+rVV10, shifted by a fit to the scale of our DFT code's r²SCAN. Only the shift depends on a structure that a learned potential relaxed."]}, "run_times": {"this_property": ["Our DFT code, r²SCAN DFPT permittivity and Born charges with their ground state (12 atoms, 60 k-points, 60-point k-mesh for the density and further k-points of its own for the field's response): 10 s on 16 vCPUs (AMD EPYC).", "Our DFT code, RPA@r²SCAN dielectric matrix at one q-point with its ground state (12 atoms, 6 k-points, 650 empty bands, 150 eV screening cutoff): 10 s on 16 vCPUs (AMD EPYC).", "Our DFT code, DD-RSH-CAM single point (12 atoms, 32 k-points): 19 s on 16 vCPUs (AMD EPYC).", "Our DFT code, DD-RSH-CAM's screened stand-in single point with band energies (12 atoms, 32 k-points, bands at 2 k-points): 36 s on 16 vCPUs (AMD EPYC).", "Our DFT code, r²SCAN single point, 2 runs (12 atoms): 8 s (60 k-points) and 14 s (245 k-points) on 4 vCPUs (AMD EPYC).", "Our DFT code, HSE06 single point with band energies (12 atoms, 32 k-points, bands at 2 k-points): 32 s on 16 vCPUs (AMD EPYC).", "Our DFT code, r²SCAN single point with band energies (12 atoms, 128 k-points, bands at 4 k-points): 10 s on 4 vCPUs (AMD EPYC).", "Our DFT code, r²SCAN DFPT Γ-point phonons, permittivity and Born charges with their ground state (12 atoms, 60 k-points, 60-point k-mesh for the density and further k-points of its own for the field's response): 18 s on 16 vCPUs (AMD EPYC).", "pydefect, finite-size charge corrections, 24 runs: 2 to 3 s each on 4 vCPUs (AMD EPYC), summing to 55 s.", "Its runs, timed or not, include those on the perfect crystal, and the semilocal search for the defect's structures."]}}